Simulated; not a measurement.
{"formula": "TaBSe", "space_group": "R-3m", "property": "Bader charges", "method": {"name": "r²SCAN+rVV10, with Bader's analysis of the density", "program": "our DFT code", "known_error": "In our tests on over 100 crystals, our DFT code's and VASP's mean charges of an element differed by 0.01 e in the median, and by about 0.3 e at most, in perchlorates, where our DFT code's match a calculation with all the electrons."}, "notes": ["A Bader charge is not an oxidation state: in a salt it's usually smaller, and in an alloy it also counts how the atoms share the space.", "Our own script averages the atoms' charges, and gives any maximum of the density on a bond between two like atoms of a non-metal or metalloid to those atoms.", "Electrons between the atoms, as in an electride, count as an atom's unless the density has a maximum there.", "The values leave out spin–orbit coupling."], "values": {"mean_charges_e": {"Ta": 1.59, "B": -0.86, "Se": -0.73}, "mean_basin_volumes_Å3": {"Ta": 12.1, "B": 8.8, "Se": 24.2}}, "structure": {"cell": {"a": 3.246, "c": 29.65}, "sites": [["Ta", "6c", 0, 0, 0.0521], ["B", "6c", 0, 0, 0.3338], ["Se", "6c", 0, 0, 0.2215]], "relaxed_in": "r²SCAN+rVV10", "starting_structure": "a calculated one from the Alexandria database"}, "ground_state": {"method": "r²SCAN+rVV10", "program": "our DFT code", "energy_above_hull_meV_per_atom": 0, "magnetic_order": "none"}, "run_times": {"this_property": ["Our DFT code, r²SCAN+rVV10 single point with Bader charges (6 atoms, 1,024 k-points): 18 s on 4 vCPUs (AMD EPYC)."]}}